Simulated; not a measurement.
{"formula": "HfTi3O8", "space_group": "P-1", "property": "point defect", "of": {"defect": "Cl on O's site", "site": ["O", "2i", 0.4231, 0.6312, 0.6524]}, "method": {"name": "r²SCAN supercell at one k-point, searched from several starting structures in PBEsol, relaxed in VASP, given its energies by single points in our DFT code, corrected for its size, and set against HSE06's band edges", "program": "VASP 6.6.1 for the supercells' structures, with our DFT code for their energies, our DFT code for the band edges and the permittivity, and pydefect 0.10.1 for the correction", "known_error": "Twenty donors' levels were 0.15 eV from measured ones on average, but the seven deeper than 0.1 eV were 0.4 off and the worst 1.4; formation energies were 0.5 eV off for Schottky and Frenkel pairs, nearly all in halides, and a like calculation of neutral oxygen vacancies was 0.8 eV off. All those tests but the oxygen vacancies' had VASP's energies for the supercells, and not our DFT code's. The cells weren't relaxed again in our DFT code, which would usually change the energies only slightly. A capture's relaxation and emission peak are more sensitive to that."}, "notes": ["Only the nearest neighbours are listed, so longer bonds may be left out. In such a compound of Ti, HSE06's gap may be too wide as well as too narrow, and the levels' depths err with it. The edges' error also passes into the formation energies of charged states, and of those with a shallow or localised carrier.", "The remaining notes are on the crystal's structure and ground state.", "The gap in r²SCAN is typically 20 to 30% too narrow, by our tests."], "caution": "Some of these results are doubtful; see the notes after them.", "structure": {"cell": {"a": 4.891, "b": 5.16, "c": 9.853, "alpha": 91.16, "beta": 90.99, "gamma": 99.23}, "sites": [["Hf", "2i", 0.2148, 0.2923, 0.228], ["Ti", "2i", 0.2172, 0.2761, 0.7245], ["Ti", "2i", 0.2349, 0.7904, 0.5234], ["Ti", "2i", 0.2372, 0.7901, 0.0265], ["O", "2i", 0.0377, 0.0412, 0.3764], ["O", "2i", 0.0461, 0.0427, 0.8702], ["O", "2i", 0.0598, 0.5562, 0.3781], ["O", "2i", 0.0687, 0.5327, 0.881], ["O", "2i", 0.4231, 0.6312, 0.6524], ["O", "2i", 0.4411, 0.1368, 0.5934], ["O", "2i", 0.4409, 0.6567, 0.1605], ["O", "2i", 0.4441, 0.1448, 0.0863]], "relaxed_in": "r²SCAN", "starting_structure": "an ordered model of a disordered alloy, made by putting other elements into a structure from the Materials Project or the Crystallography Open Database and relaxing it with the learned potential PET-OMat"}, "values": {"host_band_gap_eV": 4.06, "stable_charges": [1, 0], "further_charges_may_be_stable": true, "transition_levels": [{"charges": "+1/0", "above_valence_band_eV": 3.54, "below_conduction_band_eV": 0.52, "kind": "electron localised at the defect"}], "formation_energy_with_fermi_level_at_valence_band_top_eV": {"+1": -1.18, "0": 2.37}, "formation_energy_with_fermi_level_in_mid_gap_eV": 0.85, "growth_for_these_energies": {"favours_the_defect": "most", "chemical_potentials_from_elements_at_0_K_eV": {"Cl": -1.9, "O": -4.0}, "in_equilibrium_with": ["the phases into which the crystal would decompose, in its place", "solid HfO₂ from the Materials Project", "solid TiOCl from our own calculations"]}, "unpaired_electrons": {"+1": 0, "0": 1}, "capture_of_a_carrier": {"charge_before": 0, "captures": "hole", "zero_phonon_line_eV": 3.54, "relaxation_energy_eV": 0.53, "mean_phonon_energy_meV": 81, "huang_rhys_factor": 6.6, "classical_barrier_to_nonradiative_capture_eV": 4.25, "emission_peak_if_radiative_eV": 3.01, "emission_width_at_300_K_eV": 0.51}}, "ground_state": {"method": "r²SCAN", "program": "our DFT code", "energy_above_hull_meV_per_atom": 50, "magnetic_order": "none"}, "notes_on_the_results": {"notes": ["Charges from +1 to −1 were calculated, in a supercell of 96 atoms whose images lie 10.3 Å apart. There, at one mean-value k-point, away from Γ, VASP relaxed ten defect structures with PBEsol, and then, with r²SCAN, the best at each charge that the defect held. A relaxation stops, often at its first step in the second functional, once it is predicted to gain under 4 meV more in the first or 8 meV in the second, and that gain is counted. One that runs out of steps may have up to 50 meV left. The size correction (after Kumagai and Oba) uses a static permittivity of 20 to 37 by axis. Of three sites it is on the one that is lowest at a charge of +1, by 0.29 and 0.72 eV in PBEsol. Its other charges were started only there, and on another site its levels may differ. Of the eight sites that O has, only three were calculated.", "Aligned by the mean electrostatic potential, HSE06's valence-band top lies 0.63 eV below r²SCAN's, and its conduction-band bottom 0.57 eV above r²SCAN's, whose gap is 2.85 eV with the supercell's settings. These values leave out spin–orbit coupling, which hardly changes the ground state's gap. Unless it is said below, a deep level stays put while those edges move, so its depth changes by that edge's shift.", "The formation energies and levels are from single points in our DFT code with r²SCAN, at the same k-point, on the structures that VASP relaxed: the perfect cell's and the defect's at a charge of +1, and also as the trapped electron distorts it. The elements' energies are our DFT code's too, as the chemical potentials are. The structures, the spins, the orbitals that decide which states count and the relaxation that follows a capture are VASP's. So are r²SCAN's own gap and band edges above, and the energy by which the perfect crystal traps a carrier, which therefore compares only roughly with the energies here. Any other structure's energy is VASP's, plus the two codes' difference at the nearest of those charges.", "At the level (+1/0) the electron is localised on a single Ti (one with 1 Cl and 5 O neighbours). Its energy is taken from the orbital that it fills, in the distorted cell with that orbital empty, since r²SCAN would spread it out, and moves with the conduction-band bottom from r²SCAN to HSE06. It isn't known whether the defect can turn negative, since no starting structure put a second electron into the first one's distortion.", "At a charge of +1, it has 2 Ti at 2.28 to 2.40 Å, 1 Hf at 2.41 Å and 4 O at 2.57 to 2.78 Å, where O had 2 Ti at 1.84 to 2.09 Å, 1 Hf at 2.09 Å and 4 O at 2.42 to 2.67 Å. At a charge of 0 the defect has the localised electron. 68% of its orbital is on one Ti, with 8% on another Ti nearby. The first Ti's 5 bonds to O, of 1.86 to 1.97 Å, lengthen by between 0.02 and 0.08 Å, and its bond to Cl, of 2.28 Å, shortens by 0.02 Å.", "These energies put the crystal 50 meV per atom above its competing phases of other formulas, so it is taken as level with them, which narrows the chemical potentials' range or fixes them.", "At a charge of 0 the defect can capture a hole from the valence-band top, which frees 3.54 eV. The atoms then move, by 1.3 amu^½ Å in mass-weighted distance, and give 0.53 eV to phonons, so the emission peaks at 3.01 eV. Of that relaxation, 0.23 eV is the correction for the cell's size, mostly for the ions' polarisation beyond it. The motion and its forces are only those within the cell. By the forces that set off that motion, the phonons' mean energy is 81 meV, and so the Huang–Rhys factor is 6.6. That makes the band 0.49 eV wide at half its height in the cold, and 0.51 eV at 300 K. The two states' parabolas cross 4.3 eV up, which is the classical barrier to capture without light. Any error in HSE06's gap passes into these energies. Stiff modes rule the phonons' mean energy, so the Huang–Rhys factor is a lower bound. In our tests in GaN, this method's emission peaks were 0.15 to 0.9 eV too low.", "These further numbers aren't settled. A state at a charge of −1 isn't counted, since some of the charge is in a band. If it is counted, then by r²SCAN's own states, at +1 and −1, without the trapped one, (+1/−1) lies 0.02 eV below the conduction-band bottom. A carrier in a wide orbital is counted from its band edge there, and moves with it from r²SCAN to HSE06. The energy of so spread an electron depends on the cell. At its one k-point, the perfect crystal's lowest empty level lies 0.00 eV above the conduction-band bottom.", "By this method an electron also traps itself in the perfect crystal, by 0.32 eV, so no more than the rest of its depth binds it to the defect.", "Cl₂ and O₂ are taken as no richer than at 1000 K and 1 bar, and all else is at 0 K. With the Fermi level less than 1.18 eV above the valence-band top its energy is below zero, so it would form until it had pushed the Fermi level back. No growth is in equilibrium with so unstable a crystal. Its own atoms' chemical potentials are on average 0.05 eV higher than those that are used, and one element's may be several times that, which would shift the formation energies, but not the levels."]}, "run_times": {"this_property": ["Our DFT code, r²SCAN single point, 4 runs: from 13 s (24 atoms, 40 k-points) to 2.0 min (96 atoms, 1 k-point, charged cell) on 4 vCPUs, summing to 3.8 min.", "Our DFT code, HSE06 single point with band energies (24 atoms, 50 k-points, bands at 5 k-points): 3.5 min on 16 vCPUs (AMD EPYC).", "Our DFT code, r²SCAN single point with band energies (24 atoms, 96 k-points, bands at 4 k-points): 9 s on 16 vCPUs (AMD EPYC).", "Our DFT code, r²SCAN single point with band energies (24 atoms, 96 k-points, bands at 14 k-points): 78 s on 4 vCPUs (Intel Xeon).", "Our DFT code, r²SCAN DFPT Γ-point phonons, permittivity and Born charges with their ground state (24 atoms, 64 k-points, 64-point k-mesh for the density and further k-points of its own for the field's response): 1.7 min on 16 vCPUs (AMD EPYC).", "pydefect, finite-size charge corrections, 17 runs: 2 to 4 s each on 4 vCPUs, summing to 43 s.", "Its runs, timed or not, include those on the perfect crystal, and any on an element, but not those behind its hull of competing phases."]}}